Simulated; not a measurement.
{"formula": "Pd5Ga3", "space_group": "Pbam", "property": "vacancy", "of": {"defect": "Pd vacancy", "site": ["Pd", "4h", 0.1878, 0.6046, 0.5], "charge": 0}, "method": {"name": "r²SCAN supercell, relaxed in a fixed cell", "program": "dft", "known_error": "In 25 pure metals the vacancy's energy was 0.3 eV from the measured one on average and up to 1.1 eV off; no alloy or metallic compound was checked, and of magnetic compounds only two oxides, whose O vacancies were 0.3 and 0.9 eV too high."}, "notes": ["It is in a supercell of 64 atoms that repeats every 9.7 Å.", "In the compound the chemical potential of Pd is at most its element's, and wherever it is lower, the vacancy costs less by as much.", "An element's sites are numbered in the order in which the structure lists them."], "caution": "The crystal's structure or ground state is in some doubt; see the notes after the results.", "structure": {"cell": {"a": 5.463, "b": 10.586, "c": 4.029}, "sites": [["Pd", "2a", 0, 0, 0], ["Pd", "4g", 0.0987, 0.2688, 0], ["Pd", "4h", 0.1878, 0.6046, 0.5], ["Ga", "2c", 0, 0.5, 0], ["Ga", "4h", 0.1514, 0.8541, 0.5]], "relaxed_in": "r²SCAN", "starting_structure": "a calculated one from the Materials Project"}, "values": {"formation_energy_with_its_atom_put_in_its_element_eV": 1.3, "the_same_with_no_atom_moved_eV": 1.49, "element_as": "fcc Pd (space group Fm-3m, ferromagnetic in r²SCAN, unlike the real metal; the moments lower that metal by about 10 meV per Pd atom)", "change_of_net_moment_muB": 0.0}, "ground_state": {"method": "r²SCAN", "program": "dft", "energy_above_hull_meV_per_atom": 13, "magnetic_order": "none"}, "notes_on_the_results": {"notes": ["Of the sites that DFT relaxed, the cheapest is Pd3.", "Relaxing moves the nearest atoms: 6 Ga by up to 0.20 Å inwards; 7 Pd by 0.02 Å inwards on average.", "A learned potential (PET-OMat) gave DFT its first guesses, and found no other low minimum by pushing the atoms around this vacancy. Also relaxed: Pd1, 0.01 eV higher (its largest move is Pd's 0.10 Å); Pd2, 0.02 eV higher (its largest move is Pd's 0.19 Å).", "The remaining notes are on the crystal's structure and ground state.", "Learned potentials relaxed some other structures of this formula and put them higher, and DFT didn't calculate them, so one may still be lower."]}, "run_times": {"this_property": ["The learned potential PET-OMat, relaxations of a supercell with a vacancy (63 atoms, 3 defect positions): 38 s on 16 vCPUs (AMD EPYC).", "r²SCAN relaxation in a fixed cell, 4 runs (16 k-points): from 32 s (63 atoms, 4 steps) to 52 s (64 atoms, 4 steps) on 16 vCPUs (AMD EPYC), summing to 2.9 min.", "r²SCAN single point, 13 runs: from 15 s (63 atoms, 16 k-points) to 4.2 min (63 atoms, 180 k-points) on 16 vCPUs (AMD EPYC), summing to 18 min.", "r²SCAN single point (16 atoms, 64 k-points): 14 s on 4 vCPUs (AMD EPYC).", "Together these used 5.8 vCPU-hours.", "Its runs, timed or not, include those on the perfect crystal, but not any shared ones behind its element's energy."]}}